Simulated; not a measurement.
{"property": "migration barrier, by several methods", "host": "Si3N4", "host_structure": "β-phase", "defect": "interstitial Al", "charge": 3, "unpaired_electrons": 0, "definition": "The highest point of the lowest path that was found on which the guest can travel without end in at least one direction, counted from the defect's lowest form (a form is a relaxed local minimum), at a fixed charge and spin. As for diffusion in equilibrium, the path needn't pass through that form, though a guest that starts there has to get out of it first. The guest may take a host atom's site while that atom stays beside it (within 3.3 Å for the lowest form, unless the path has a lower one, and about 4.3 Å on the way, or 0.3 Å more in the larger cell). It leaves out the energy to form the defect, and any trapping at others. That path is r²SCAN's, for travel along [0 0 1]. A rough first look in r²SCAN tried the charges +3 and +1. This one was taken as the lowest of those over part of the gap. It needn't be the stable one at a given Fermi level.", "in_every_method": "The structures are r²SCAN's, in fixed supercells on the host's r²SCAN lattice, and the other methods' values are at those. A method shares the doubts of those that it builds on. There is no zero-point, thermal or spin–orbit term, and the two functionals have no added dispersion term. The values are for supercells with no spin polarisation, and a state with opposite moments on two parts of the defect can be lower. A charged cell has a uniform background, and no correction, which would nearly cancel in a barrier.", "check_against_measurements": "Only the two functionals were set against measurements of anything like this defect. The search can miss a lower form or path, which no later method would mend, and a measured barrier can include trapping or be along a harder direction.", "methods": [{"method": "r²SCAN", "program": "dft", "how": "Plane-wave PAW DFT, on the host's r²SCAN lattice, with the supercell fixed and all atoms free. Forms were relaxed from many starts and joined by climbing-image elastic bands, in r²SCAN at 420 eV, in 126 sites with one mean-value k-point. The search then went on from its low forms and hops in 280 sites with the Γ point. In all it took 79 relaxations and 55 bands in r²SCAN. r²SCAN's barrier is from single points on the deciding structures, at 520 eV with one mean-value k-point. Those runs were made earlier, and aren't among the times below.", "known_error": "It missed 10 loosely measured barriers of interstitials, most in nitrides, by 0.43 eV on average (at worst 1.15 too low).", "barrier_eV": 0.24}, {"method": "HSE06", "program": "dft", "how": "r²SCAN's value, plus the change from r²SCAN to HSE06 in self-consistent single points, in 126 sites at 520 eV with one mean-value k-point.", "known_error": "With its own structures it did about as well as r²SCAN on those.", "barrier_eV": 0.23}, {"method": "RPA+ on r²SCAN's orbitals", "program": "dft", "how": "r²SCAN's value, plus the change from r²SCAN to exact exchange with random-phase correlation and a local short-range correction, evaluated once on r²SCAN's orbitals. That is for the whole cell of 126 sites at 500 eV, without the cores' correlation, at the one k-point (½, ½, 0).", "known_error": "It wasn't checked on this sort of defect, and was no nearer than r²SCAN to other guests' measured barriers. Another k-point moved its change by up to 0.24 eV in a test with a small gap, and by 0.03 or less in four others.", "barrier_eV": 0.27, "each_run_with_its_scf": ["22.6 minutes on 32 vCPUs, with 24 GiB", "27.4 minutes on 32 vCPUs, with 24 GiB"]}, {"method": "RPA+ on HSE06's orbitals", "program": "dft", "how": "HSE06's value, plus the change from HSE06 to exact exchange with random-phase correlation and a local short-range correction, evaluated once on HSE06's orbitals. That is for the whole cell of 126 sites at 500 eV, without the cores' correlation, at the one k-point (½, ½, 0).", "known_error": "It wasn't checked on this sort of defect, and was no nearer than r²SCAN to other guests' measured barriers. Other k-points moved its change by up to 0.05 eV in five hops in Si and Ge.", "barrier_eV": 0.27, "each_run_with_its_scf": ["27.6 minutes on 32 vCPUs, with 31 GiB", "27.4 minutes on 32 vCPUs, with 32 GiB"]}, {"method": "CCSD(T) embedded in RPA+", "program": "dft", "how": "The value in RPA+ on HSE06's orbitals, plus the change when coupled cluster with singles, doubles and perturbative triples replaces it for 48 electrons on and around 1 Al and 6 N, in the same cell and at the same k-point. It keeps about 8 to 11 virtual natural orbitals for each occupied one, with an MP2 correction for more. The rest of the crystal stays in RPA+.", "known_error": "It wasn't checked on this sort of defect, and was no nearer than r²SCAN to other guests' measured barriers. A larger region or more virtual orbitals moved it by up to 0.03 eV in five simple closed-shell hops.", "barrier_eV": 0.24, "each_run_with_its_scf_and_rpa": ["56.3 minutes on 32 vCPUs, with 40 GiB", "59.4 minutes on 32 vCPUs, with 40 GiB"]}], "warnings_in_those_runs": {"correlation_precision": "With these settings, the correlated method runs partly below double precision."}, "structures": {"about": "r²SCAN's places in the smaller cell, in Å, of the atoms near the change, at the minimum and then at the saddle, where like atoms are paired by nearness. The saddle needn't lie beside the minimum, so the arrows needn't show a single hop, and an atom's periodic image may be nearer to the guest than the place that is shown. A star marks CCSD(T)'s region.", "unit_cell_ang": [[7.605, 0.0, 0.0], [-3.803, 6.587, 0.0], [0.0, 0.0, 2.906]], "supercell_ang": [[0.0, 0.0, 8.717], [0.0, 13.173, 0.0], [-11.408, -6.587, 0.0]], "atoms": ["Al* 0.00 0.00 0.00 → 0.00 0.00 0.72", "N* 0.90 -1.95 0.72 → 0.88 -1.89 0.73", "N* -2.15 0.20 0.72 → -2.08 0.18 0.73", "N* 1.24 1.76 0.72 → 1.19 1.71 0.73", "N* 2.14 -0.19 -0.72 → 2.34 -0.21 -0.73", "N* -1.24 -1.76 -0.72 → -1.36 -1.92 -0.73", "N* -0.91 1.96 -0.72 → -0.99 2.14 -0.73", "N -1.39 -1.98 2.19 → -1.36 -1.92 2.18", "N -1.03 2.20 2.19 → -0.99 2.14 2.18", "N 2.41 -0.21 2.19 → 2.34 -0.21 2.18", "Si -0.25 2.73 0.76 → -0.28 2.77 0.73", "Si -2.25 -1.58 0.76 → -2.26 -1.63 0.73", "Si 2.49 -1.15 0.76 → 2.54 -1.14 0.73", "Si 0.24 -2.73 -0.76 → 0.20 -2.68 -0.77", "Si 2.24 1.58 -0.76 → 2.22 1.52 -0.77", "Si -2.49 1.15 -0.76 → -2.43 1.17 -0.77", "Si -2.41 1.17 2.21 → -2.43 1.17 2.22", "Si 0.19 -2.67 2.21 → 0.20 -2.68 2.22", "Si 2.21 1.50 2.21 → 2.22 1.52 2.22", "N 1.02 -2.19 -2.20 → 1.02 -2.16 -2.18", "N 1.39 1.99 -2.20 → 1.36 1.97 -2.18", "N -2.41 0.21 -2.20 → -2.39 0.20 -2.18"]}, "run_times": ["r²SCAN single point, in the DFT code, 2 runs (127 atoms): 11 to 12 s each on 16 vCPUs (AMD EPYC).", "HSE06 single point, in the DFT code, 2 runs (127 atoms): 46 to 64 s each on 16 vCPUs (AMD EPYC).", "RPA+ single point on r²SCAN's orbitals, in the DFT code, 2 runs (127 atoms): 1,355 to 1,648 s each on 32 vCPUs (AMD EPYC).", "RPA+ single point on HSE06's orbitals, in the DFT code, 2 runs (127 atoms): 1,649 to 1,661 s each on 32 vCPUs (AMD EPYC).", "CCSD(T) within RPA+ single point on HSE06's orbitals, in the DFT code, 2 runs (127 atoms): 3,379 to 3,568 s each on 32 vCPUs (AMD EPYC)."]}